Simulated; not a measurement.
{"formula": "Sr5Bi3F", "space_group": "I4/mcm", "property": "Seebeck coefficient against doping and temperature", "of": {"carriers": "electrons"}, "method": {"name": "Boltzmann equation at a constant relaxation time, on HSE06's bands with spin–orbit coupling, as our own script fitted them to its levels and r²SCAN's", "program": "The DFT code and BoltzTraP2 26.3.1", "known_error": "In our tests on five undoped semimetals at 300 K, it had the wrong sign in two, and missed the measured coefficients by 8 to 79 μV/K, while it gave another, Fe₂VAl, a false gap of about 1 eV. In later tests with the DFT code on ScAs and WSi₂, whose bands overlap by over 1 eV, it had the right signs, and missed their small coefficients by up to 7 μV/K. In our tests on 16 doped crystals with gaps under 1 eV in r²SCAN, it missed 66 measured coefficients by 20 μV/K in the median, and nine in ten by under 70."}, "notes": ["BoltzTraP2 interpolated the bands from 85 k-points that symmetry leaves distinct, and misses further points near the edges by about 3 meV.", "Each mass is that of one parabolic band with as many electrons and the same conductivity or Seebeck coefficient. Those are of the electrons alone, and count the undoped crystal's own among them.", "The values without an axis are for grains of all orientations side by side.", "While one sign of carrier conducts, the coefficient depends on how the relaxation time changes with energy, and not on its length. The second set of values has scattering in proportion to the density of states, which in doped crystals missed measurements by more, nearly always falling short, and sometimes had the wrong sign.", "Doping only moves the Fermi level in the static crystal's bands, which is crude at 10²¹ per cm³. Phonon drag and polarons are left out, and whether the crystal can be so doped or so heated isn't calculated.", "The remaining notes are on the crystal's structure and ground state.", "Without spin–orbit coupling, the gap in r²SCAN+rVV10 of a compound of Pb, Bi or Po can be far wider than the real one, as it is in PbTe and Bi₂Te₃.", "With spin–orbit coupling a gap in r²SCAN+rVV10 is usually too narrow, so it needn't be nearer the real one than the gap without."], "caution": "Some of these results are doubtful; see the notes after them.", "values": {"net_doping_per_cm3": [1e+18, 1e+19, 1e+20, 1e+21], "seebeck_coefficient_microvolt_per_K": {"300 K": [-88, -70, -58, null], "600 K": [-15, -117, -115, null], "900 K": [6, -78, -158, null]}, "seebeck_coefficient_with_scattering_by_density_of_states_microvolt_per_K": {"300 K": [-42, 1, 46, null], "600 K": [-35, -11, 42, null], "900 K": [-23, -18, 29, null]}, "seebeck_coefficient_by_axis_microvolt_per_K": {"a": {"300 K": [-68, -61, -59, null], "600 K": [31, -94, -118, null], "900 K": [61, -27, -161, null]}, "c": {"300 K": [-160, -87, -57, null], "600 K": [-164, -160, -111, null], "900 K": [-180, -198, -152, null]}}, "conductivity_over_relaxation_time_1e18_per_ohm_m_s": {"300 K": [0.41, 1.7, 6.9, null], "600 K": [0.9, 1.5, 6.7, null], "900 K": [1.8, 1.9, 6.2, null]}, "conductivity_over_relaxation_time_by_axis_1e18_per_ohm_m_s": {"a": {"300 K": [0.48, 1.6, 5.8, null], "600 K": [1.0, 1.5, 5.8, null], "900 K": [2.0, 2.0, 5.5, null]}, "c": {"300 K": [0.27, 1.8, 9.2, null], "600 K": [0.63, 1.6, 8.6, null], "900 K": [1.2, 1.7, 7.5, null]}}, "undoped_seebeck_coefficient_microvolt_per_K": {"300 K": 8, "600 K": 15, "900 K": 16}, "undoped_seebeck_coefficient_with_scattering_by_density_of_states_microvolt_per_K": {"300 K": -61, "600 K": -37, "900 K": -24}, "undoped_seebeck_coefficient_by_axis_microvolt_per_K": {"a": {"300 K": 32, "600 K": 60, "900 K": 71}, "c": {"300 K": -122, "600 K": -152, "900 K": -175}}, "undoped_conductivity_over_relaxation_time_1e18_per_ohm_m_s": {"300 K": 0.3, "600 K": 0.89, "900 K": 1.8}, "undoped_conductivity_over_relaxation_time_by_axis_1e18_per_ohm_m_s": {"a": {"300 K": 0.38, "600 K": 1.0, "900 K": 2.1}, "c": {"300 K": 0.14, "600 K": 0.57, "900 K": 1.2}}, "undoped_carriers_of_each_sign_per_cm3": {"300 K": 5e+17, "600 K": 2.7e+18, "900 K": 8.3e+18}, "fermi_level_above_the_conduction_band_bottom_eV": {"300 K": [0.05, 0.17, 0.38, null], "600 K": [0.05, 0.14, 0.34, null], "900 K": [0.05, 0.09, 0.29, null]}, "conductivity_mass_in_electron_masses": {"300 K": [0.088, 0.17, 0.41, null], "600 K": [0.15, 0.2, 0.42, null], "900 K": [0.26, 0.29, 0.46, null]}, "seebeck_mass_in_electron_masses": {"300 K": [0.061, 0.11, 0.42, null], "600 K": [0.1, 0.14, 0.46, null], "900 K": [0.2, 0.23, 0.5, null]}, "highest_power_factor_over_relaxation_time_1e10_W_per_m_K2_s": {"300 K": 7.9, "600 K": 18, "900 K": 25}, "doping_at_that_power_factor_per_cm3": {"300 K": 3e+20, "600 K": 4e+20, "900 K": 4e+20}, "seebeck_coefficient_at_that_power_factor_microvolt_per_K": {"300 K": -67, "600 K": -99, "900 K": -120}, "with_a_coefficient_of_at_least_100_microvolt_per_K": {"highest_power_factor_over_relaxation_time_1e10_W_per_m_K2_s": {"600 K": 18}, "doping_at_that_power_factor_per_cm3": {"600 K": 4e+20}, "seebeck_coefficient_at_that_power_factor_microvolt_per_K": {"600 K": -101}}, "gap_of_these_bands_eV": 0.01}, "structure": {"cell": {"a": 9.078, "c": 14.72}, "sites": [["Sr", "4c", 0, 0, 0], ["Sr", "16l", 0.1485, 0.6485, 0.1421], ["Bi", "4a", 0, 0, 0.25], ["Bi", "8h", 0.3449, 0.8449, 0], ["F", "4b", 0, 0.5, 0.25]], "relaxed_in": "r²SCAN+rVV10", "starting_structure": "a guess, made by putting other elements into another crystal's structure, and relaxing or resizing it with learned potentials"}, "ground_state": {"method": "r²SCAN+rVV10", "program": "dft", "energy_above_hull_meV_per_atom": 0, "magnetic_order": "none"}, "notes_on_the_results": {"notes": ["The bands are r²SCAN's, corrected by a fit to HSE06's own levels at 46 k-points. Near the edges the fit misses a point that is left out of it by about 13 meV, on average.", "The bands have next to no gap or overlap, against a gap of 0.07 eV in r²SCAN with spin–orbit coupling. A narrow gap or an overlap can change much with the method, and these results with it.", "Within 0.3 eV of their bottom, the conduction bands have minima at Γ (one valley).", "The undoped crystal's own electrons and holes change the coefficient by 10 μV/K or more up to 10¹⁸ per cm³ at 300 K, up to 10¹⁹ at 600 K and up to 10¹⁹ at 900 K, and the second set's often at heavier doping and lower temperature too. Those values, of which some even have their sign reversed, hang on the gap, and on giving electrons and holes the same relaxation time.", "The undoped values hang on the gap, and the coefficient above all on the assumption that electrons and holes have the same relaxation time. At 300, 600 and 900 K the two sets disagree even in its sign, so the bands alone don't settle it.", "A null Seebeck coefficient at one doping is where the Fermi level would lie over 0.5 eV beyond the gap, which wasn't calculated.", "The highest power factor is sought among the dopings of 10¹⁷ to 10²¹ per cm³ that give the coefficient the carriers' own sign, and leave the Fermi level within 0.5 eV of the gap. At 300 and 600 K its coefficient is under 100 μV/K in size, so the carriers' own conduction of heat would leave a poor thermoelectric."]}, "run_times": {"this_property": ["r²SCAN single point, 2 runs (18 atoms): 10 s (16 k-points) and 26 s (75 k-points) on 4 vCPUs (AMD EPYC).", "r²SCAN single point with band energies (18 atoms, 75 k-points, bands at 42 k-points): 52 s on 16 vCPUs (AMD EPYC).", "r²SCAN single point with band energies (18 atoms, 75 k-points, bands at 7 k-points): 27 s on 4 vCPUs (AMD EPYC).", "r²SCAN+SOC single point with band energies, 6 runs (18 atoms, 32 k-points): from 14 s (bands at 6 k-points) to 1.8 min (bands at 49 k-points) on 16 vCPUs, summing to 4.3 min.", "Gaussian-process model of a hybrid's correction to the bands, 4 runs: 1 s each on 4 vCPUs (Intel Xeon), summing to 4 s.", "HSE06+SOC single point with band energies, 6 runs (18 atoms, 2×2×2 k-mesh, light settings): from 1.9 min (bands at 6 k-points) to 4.8 min (bands at 9 k-points) on 32 vCPUs (Intel Xeon), summing to 16 min.", "BoltzTraP2, band interpolation and Boltzmann transport (18 atoms, 6 bands, 85 irreducible k-points): 3 s on 4 vCPUs (Intel Xeon).", "BoltzTraP2, band interpolation and search for valleys (18 atoms, 6 bands, 85 irreducible k-points): 2 s on 4 vCPUs (Intel Xeon).", "Together these used 10 vCPU-hours."]}}